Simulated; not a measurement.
{"formula": "La2Au3ZnSi4", "space_group": "P-4m2", "property": "plasma frequency and Fermi velocity", "method": {"name": "r²SCAN", "program": "The DFT code and BoltzTraP2 26.3.1", "known_error": "In our tests on 28 metals, its plasma frequencies missed the measured ones by 13% in the median and were mostly too high, most of all in the magnets Fe and FeSn, at 1.7 and 2.6 times the measured."}, "notes": ["BoltzTraP2 interpolated the bands from 1768 irreducible k-points. The sums over the Fermi surface are at 300 K, without spin–orbit coupling. The plasma frequency is Drude's, unscreened. All electrons are taken to have one mean free path λ, which isn't calculated. Correlations that make electrons heavier are left out."], "values": {"plasma_frequency_eV": 3.74, "rms_fermi_velocity_1e5_m_per_s": 7.31, "resistivity_times_mean_free_path_1e-16_ohm_m2": 27.1, "lowest_plasma_frequency_eV": 2.73, "highest_plasma_frequency_eV": 4.15, "resistivity_times_mean_free_path_along_best_axis_1e-16_ohm_m2": 22.2, "resistivity_times_mean_free_path_along_worst_axis_1e-16_ohm_m2": 48.9}, "structure": {"cell": {"a": 4.374, "c": 10.181}, "sites": [["La", "2g", 0, 0.5, 0.2496], ["Au", "1a", 0, 0, 0], ["Au", "2g", 0, 0.5, 0.6237], ["Zn", "1b", 0.5, 0.5, 0], ["Si", "1c", 0.5, 0.5, 0.5], ["Si", "1d", 0, 0, 0.5], ["Si", "2g", 0, 0.5, 0.8679]], "relaxed_in": "r²SCAN", "starting_structure": "a calculated one from the Alexandria database"}, "ground_state": {"method": "r²SCAN", "program": "dft", "energy_above_hull_meV_per_atom": 15, "magnetic_order": "none"}, "notes_on_the_results": {"notes": ["The plasma frequency is 4.15 eV in the ab plane and 2.73 along c, with a root mean square of 3.74. On their own k-mesh, these sums have 0.19 states per eV and atom at the Fermi level.", "The resistivity times λ is 22.2 × 10⁻¹⁶ Ω m² in the ab plane and 48.9 along c, with a harmonic mean of 27.1."]}, "run_times": {"this_property": ["r²SCAN single point with band energies (10 atoms, 256 k-points, bands at 50 k-points): 27 s on 4 vCPUs (AMD EPYC).", "r²SCAN single point with band energies, 9 runs (10 atoms, 256 k-points): from 11 s (bands at 115 k-points) to 36 s (bands at 884 k-points) on 16 vCPUs (AMD EPYC), summing to 3.8 min.", "BoltzTraP2, band interpolation and Boltzmann transport, 5 runs (10 atoms, 5 bands): from 4 s (50 irreducible k-points) to 25 s (1,768 irreducible k-points) on 4 vCPUs (AMD EPYC), summing to 46 s.", "Together these used 65 vCPU-minutes."]}}